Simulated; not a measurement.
{"formula": "MnPd6In3", "space_group": "P2_1/m", "property": "magnetic ground state among collinear orders", "method": {"name": "r²SCAN", "program": "dft", "known_error": "On metals of V to Ni other than oxides and halides in our tests, it told rightly whether a magnet has a net moment or is an antiferromagnet in 82 of 96, made strong magnets' net moments 14% too large on average, and gave moments to 13 of 22 that have no magnetic order. Its competing phases and elements may have used any of our builds. Put on one zero, their energies agreed within 0.13 meV per atom in nine of ten, but about one magnetic run in fifty ended in another state."}, "notes": ["The moments are spins alone, and a site's is that within a sphere whose radius is about 0.4 of its atom's shortest bond.", "A label such as Pd2 counts that element's sites, in the structure's order.", "Plain r²SCAN's moments in the antiferromagnetic metals that we tested were about right where the measured ones are large, but 1 to 2 μB too high where those are about 2 μB or less. Plain r²SCAN also gives moments, small or large, to many metals that have no magnetic order."], "caution": "Some of these results are doubtful; see the notes after them.", "structure": {"cell": {"a": 7.608, "b": 4.649, "c": 10.012, "beta": 112.18}, "sites": [["Mn", "2e", 0.0444, 0.25, 0.4196], ["Pd", "2e", 0.1415, 0.25, 0.7081], ["Pd", "2e", 0.3334, 0.25, 0.3234], ["Pd", "2e", 0.5364, 0.25, 0.923], ["Pd", "2e", 0.7496, 0.25, 0.5138], ["Pd", "2e", 0.8425, 0.25, 0.8207], ["Pd", "2e", 0.9359, 0.25, 0.1333], ["In", "2e", 0.2151, 0.25, 0.0163], ["In", "2e", 0.4603, 0.25, 0.6203], ["In", "2e", 0.6407, 0.25, 0.2178]], "relaxed_in": "r²SCAN", "starting_structure": "a calculated one from the Alexandria database"}, "values": {"magnetic_order": "antiferromagnetic", "kind_of_order_is_decided_in_this_method": true, "net_moment_μB_per_formula_unit": 0.0, "site_moments_μB": {"Mn": [4.2, -4.2], "Pd2": [0.04, -0.04], "Pd4": [0.04, -0.04], "Pd6": [0.05, -0.05]}, "list_of_orders": [{"order": "the ground state's order (spins opposed in all of the Mn–Mn pairs at 3.13 Å, all at 6.85 Å and all at 8.37 Å)", "energy_meV_per_magnetic_atom": -19.3}, {"order": "spins opposed in all of the Mn–Mn pairs at 3.13 Å, all at 6.85 Å and none at 8.37 Å", "energy_meV_per_magnetic_atom": -18.2}, {"order": "spins opposed in half of the Mn–Mn pairs at 3.13 Å, half at 6.85 Å and half at 8.37 Å", "energy_meV_per_magnetic_atom": -16.8}, {"order": "spins opposed in all of the Mn–Mn pairs at 3.13 Å, none at 6.85 Å and all at 8.37 Å", "energy_meV_per_magnetic_atom": -10.5}, {"order": "parallel spins", "energy_meV_per_magnetic_atom": 0}]}, "ground_state": {"method": "r²SCAN", "program": "dft", "energy_above_hull_meV_per_atom": 50}, "notes_on_the_results": {"notes": ["By their coarse meshes of k-points, the list's energies can be several meV off.", "Spins are opposed in all of the Mn–Mn pairs at 3.05 Å. The spins form alternating (010) layers, 2.3 Å apart.", "This is the lowest state found from nine collinear starts. The list's distances and energies, per Mn, are from rougher runs with fewer k-points, on the structure relaxed from parallel spins. With the two compared states relaxed and with the full k-points, this state lies 24 meV per Mn below parallel spins. The list leaves out further states, from −8.4 up.", "By our own fit to the orders' energies, the couplings compete. So a non-collinear order, which this search leaves out, may be lower."]}}